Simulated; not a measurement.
{"material": "amorphous Pr₀.₉Sr₀.₁O₁.₄₅ on GaN", "family": "amorphous insulators on GaN and silicon carbide", "design": {"channel": "GaN", "host": "Pr", "guest": "Sr", "share": 0.1, "nitrogen": 0}, "what": "one cell of amorphous Pr₀.₉Sr₀.₁O₁.₄₅", "formula": "Pr34Sr4O55", "method": "Quenched from the melt with the learned potential PET-MAD, which also gave the vibrations, and relaxed with its cell in r²SCAN (our DFT code). The gap with vibrations is from one snapshot, so its difference from the gap at rest is noisy. A gap is at Γ. It passes over one filled level for every 20 anions, and up to as many empty ones that are spread over fewer than ten atoms. The optical permittivity is from r²SCAN in VASP.", "check_against_measurements": {"summary": "Barriers for holes were compared with 18 photoemission values from three groups, mostly of simple oxides on GaN. A change of insulator within one group's values was 0.63 eV off, against 1.03 eV for predicting no change, but among the metal oxides alone it was hardly better than predicting no change. Barriers for electrons failed the same check (1.6 eV off, no better than no change), and oxynitrides, the interface's own dipole and the other properties are unchecked.", "properties": {"barrier for holes": {"bar": "missed, with an error in a change of 0.63 eV, where 0.5 was allowed and predicting no change gives 1.03", "least_change_taken_as_resolved": "0.65 eV"}}, "failed": {"barrier for electrons": "an error in a change of 1.63 eV, against a bar of 0.50 and 1.60 for predicting no change"}}, "known_limit": "Against 12 measured cases on GaN and SiC, ten of this method's conduction edges were within about 0.8 eV, as often high as low. MgO's was about 3 eV too low, and that of an oxide of Al and Ti 1.5 eV too high. So a change in the barrier for electrons between insulators was no better than predicting none. Where our DFT code holds a lanthanide's 4f shell in the core, it uses pslibrary's PAW files with an added f projector. That projector was set by agreement with VASP, so a repeat in VASP isn't wholly independent.", "caveats": ["The learned potential treated Pr as La. DFT has Pr with its 4f shell in the core, so the edges leave out any 4f levels.", "By our own rule, a cell is partly crystallised if its cations' strongest Bragg peak is over half a perfect crystal's. Glassy ones have 0.15 to 0.4 of it, and some lie between.", "The hybrid's gaps of these glasses can miss those of real films by about 2 eV either way. Silica's is 9.9 eV against a measured 8.9 (Afanas'ev and Stesmans, 2000), and MgO's barriers on GaN are 2.3 eV for holes and 0.1 for electrons, against a measured 1.2 and 2.8 (Supardan and colleagues, 2019)."], "quench_ps": 13.8, "partly_crystallised": false, "density_g_cm3": 5.927, "optical_permittivity_zz": 3.993, "gap_ev": {"r2scan": 3.319, "hse06": 4.26, "dielectric_dependent_pbe0": 4.995, "dielectric_dependent_pbe0_with_vibrations": 4.762}, "cations": {"Pr": {"anions_around": 5.971, "median_bond_angstrom": 2.411}, "Sr": {"anions_around": 5.75, "median_bond_angstrom": 2.561}}, "largest_force_left_ev_angstrom": 0.021, "structure_from_learned_potential": {"lattice_angstrom": [[11.907, 0.0, 0.0], [0.0, 11.907, 0.0], [0.0, 0.0, 11.907]], "sites_fractional": [["O", 0.8388, 0.2924, 0.9905], ["Pr", 0.1304, 0.7316, 0.4971], ["O", 0.2398, 0.0881, 0.2936], ["Pr", 0.8406, 0.407, 0.6718], ["O", 0.7152, 0.2591, 0.7485], ["O", 0.3572, 0.3245, 0.2986], ["O", 0.9759, 0.4193, 0.8092], ["Pr", 0.4579, 0.7164, 0.4105], ["Pr", 0.1031, 0.4339, 0.9818], ["Pr", 0.0156, 0.9933, 0.066], ["O", 0.806, 0.8006, 0.1265], ["O", 0.4741, 0.1693, 0.8636], ["Sr", 0.3971, 0.1522, 0.4029], ["Pr", 0.5136, 0.2428, 0.6688], ["O", 0.8871, 0.3854, 0.4826], ["O", 0.7578, 0.8834, 0.3628], ["O", 0.4349, 0.5975, 0.8203], ["Pr", 0.2717, 0.5795, 0.7117], ["O", 0.2106, 0.981, 0.0496], ["Pr", 0.4069, 0.4282, 0.9268], ["Pr", 0.8338, 0.7407, 0.5762], ["O", 0.0638, 0.8918, 0.2282], ["O", 0.1911, 0.3109, 0.4937], ["O", 0.0381, 0.8267, 0.9522], ["O", 0.0278, 0.9076, 0.5501], ["Pr", 0.9908, 0.6269, 0.8082], ["O", 0.3555, 0.1268, 0.608], ["O", 0.6495, 0.5788, 0.1578], ["Pr", 0.5179, 0.946, 0.8658], ["O", 0.9474, 0.7108, 0.4064], ["Pr", 0.9803, 0.2192, 0.8637], ["Pr", 0.8052, 0.0934, 0.6578], ["Pr", 0.352, 0.4346, 0.464], ["O", 0.6397, 0.7209, 0.4973], ["O", 0.0727, 0.1906, 0.0458], ["O", 0.1377, 0.0975, 0.794], ["Sr", 0.8892, 0.2343, 0.1746], ["Pr", 0.6861, 0.2327, 0.4], ["O", 0.0307, 0.3116, 0.2916], ["Pr", 0.6805, 0.963, 0.1879], ["O", 0.9669, 0.2236, 0.6605], ["O", 0.8504, 0.1177, 0.4556], ["Pr", 0.2759, 0.5619, 0.1949], ["O", 0.0755, 0.5994, 0.6268], ["O", 0.9231, 0.5847, 0.9869], ["Pr", 0.9986, 0.7017, 0.1252], ["O", 0.3587, 0.386, 0.6753], ["O", 0.4347, 0.5544, 0.3258], ["O", 0.6615, 0.015, 0.9932], ["Pr", 0.9339, 0.9439, 0.3694], ["O", 0.4222, 0.5627, 0.0644], ["O", 0.3048, 0.8481, 0.4352], ["O", 0.3263, 0.9578, 0.8292], ["O", 0.2161, 0.7367, 0.13], ["Pr", 0.0029, 0.5035, 0.3528], ["O", 0.8713, 0.5641, 0.2256], ["Pr", 0.6636, 0.2141, 0.9404], ["O", 0.2009, 0.7881, 0.711], ["O", 0.8696, 0.0408, 0.1978], ["O", 0.757, 0.9141, 0.6145], ["O", 0.8969, 0.0387, 0.8447], ["Pr", 0.2594, 0.9087, 0.2291], ["Sr", 0.5258, 0.4154, 0.2021], ["O", 0.7707, 0.5877, 0.6869], ["Pr", 0.0091, 0.2331, 0.4687], ["O", 0.7127, 0.3195, 0.2293], ["Pr", 0.7388, 0.6934, 0.2916], ["Pr", 0.7801, 0.4748, 0.0721], ["O", 0.4972, 0.867, 0.66], ["Pr", 0.5703, 0.6759, 0.7027], ["O", 0.4019, 0.6226, 0.5734], ["Pr", 0.5426, 0.7064, 0.0533], ["Pr", 0.1998, 0.2573, 0.2115], ["O", 0.0887, 0.5205, 0.1611], ["O", 0.2755, 0.3854, 0.0732], ["Pr", 0.2744, 0.1226, 0.9279], ["O", 0.6213, 0.7739, 0.8708], ["O", 0.2142, 0.3134, 0.8622], ["O", 0.5833, 0.3788, 0.9979], ["O", 0.5846, 0.0753, 0.335], ["O", 0.6288, 0.1148, 0.575], ["Pr", 0.248, 0.7986, 0.9425], ["O", 0.5613, 0.7991, 0.2428], ["O", 0.9064, 0.7887, 0.7508], ["O", 0.1776, 0.5911, 0.8917], ["Pr", 0.6156, 0.9367, 0.4923], ["Pr", 0.3202, 0.9294, 0.6333], ["Pr", 0.2109, 0.253, 0.6759], ["O", 0.4258, 0.8547, 0.0109], ["Sr", 0.8021, 0.8555, 0.9178], ["O", 0.1909, 0.5761, 0.3853], ["O", 0.5246, 0.3135, 0.4814], ["Pr", 0.0445, 0.9246, 0.7458]]}, "structure_after_r2scan": {"lattice_angstrom": [[12.571, 0.105, 0.604], [0.105, 11.602, -0.012], [0.604, -0.012, 11.596]], "sites_fractional": [["O", 0.8405, 0.2978, 0.9953], ["Pr", 0.1425, 0.716, 0.519], ["O", 0.2797, 0.0919, 0.2546], ["Pr", 0.8044, 0.4424, 0.6819], ["O", 0.7793, 0.2562, 0.7606], ["O", 0.3611, 0.3492, 0.2821], ["O", 0.9538, 0.4371, 0.765], ["Pr", 0.448, 0.7414, 0.4182], ["Pr", 0.1243, 0.4234, 0.9852], ["Pr", 0.9915, 0.9987, 0.0534], ["O", 0.8077, 0.8186, 0.1159], ["O", 0.517, 0.1918, 0.847], ["Sr", 0.4114, 0.1589, 0.3759], ["Pr", 0.5, 0.2656, 0.6496], ["O", 0.8894, 0.4375, 0.5003], ["O", 0.7691, 0.8795, 0.3968], ["O", 0.4918, 0.4732, 0.7669], ["Pr", 0.3061, 0.531, 0.7294], ["O", 0.1813, 0.9774, 0.0418], ["Pr", 0.4544, 0.384, 0.9488], ["Pr", 0.8298, 0.7633, 0.5801], ["O", 0.0382, 0.9148, 0.2285], ["O", 0.19, 0.2912, 0.4585], ["O", 0.0336, 0.8249, 0.9387], ["O", 0.9422, 0.936, 0.5688], ["Pr", 0.0321, 0.6199, 0.7983], ["O", 0.3798, 0.1145, 0.5913], ["O", 0.6482, 0.5968, 0.1567], ["Pr", 0.5352, 0.9659, 0.8294], ["O", 0.9741, 0.6965, 0.4518], ["Pr", 0.9692, 0.2442, 0.8436], ["Pr", 0.8144, 0.0873, 0.6528], ["Pr", 0.3171, 0.4519, 0.4508], ["O", 0.6262, 0.7187, 0.4934], ["O", 0.0571, 0.1892, 0.0221], ["O", 0.1843, 0.0488, 0.7605], ["Sr", 0.9068, 0.2514, 0.1768], ["Pr", 0.6938, 0.2341, 0.3947], ["O", 0.0266, 0.3056, 0.3048], ["Pr", 0.6859, 0.9712, 0.1806], ["O", 0.0102, 0.16, 0.6575], ["O", 0.8587, 0.1568, 0.4597], ["Pr", 0.2787, 0.5943, 0.1851], ["O", 0.1548, 0.5559, 0.635], ["O", 0.9614, 0.5534, 0.9877], ["Pr", 0.978, 0.7126, 0.1083], ["O", 0.3366, 0.3605, 0.6324], ["O", 0.4182, 0.5874, 0.3197], ["O", 0.6493, 0.0057, 0.9878], ["Pr", 0.9203, 0.9785, 0.3716], ["O", 0.4328, 0.5471, 0.0606], ["O", 0.281, 0.8478, 0.444], ["O", 0.3555, 0.9424, 0.8571], ["O", 0.154, 0.728, 0.1312], ["Pr", 0.0053, 0.5206, 0.3436], ["O", 0.8742, 0.5829, 0.23], ["Pr", 0.69, 0.203, 0.9382], ["O", 0.1738, 0.7961, 0.7143], ["O", 0.8466, 0.0644, 0.2019], ["O", 0.7122, 0.9181, 0.6855], ["O", 0.8959, 0.0379, 0.8652], ["Pr", 0.2258, 0.909, 0.2298], ["Sr", 0.5386, 0.4324, 0.2318], ["O", 0.7346, 0.6223, 0.698], ["Pr", 0.9981, 0.2785, 0.4963], ["O", 0.7388, 0.3555, 0.2398], ["Pr", 0.7238, 0.7014, 0.2989], ["Pr", 0.7837, 0.475, 0.0804], ["O", 0.4912, 0.869, 0.6472], ["Pr", 0.5595, 0.6713, 0.6941], ["O", 0.3948, 0.6367, 0.5864], ["Pr", 0.5239, 0.718, 0.0752], ["Pr", 0.2068, 0.2727, 0.2313], ["O", 0.1338, 0.4685, 0.1719], ["O", 0.2843, 0.307, 0.0242], ["Pr", 0.2437, 0.1289, 0.932], ["O", 0.5762, 0.774, 0.8814], ["O", 0.1621, 0.2956, 0.8239], ["O", 0.6099, 0.3598, 0.0298], ["O", 0.5972, 0.0781, 0.3407], ["O", 0.6453, 0.135, 0.5827], ["Pr", 0.2263, 0.8027, 0.9478], ["O", 0.5749, 0.8179, 0.2561], ["O", 0.9221, 0.7624, 0.7426], ["O", 0.2003, 0.5884, 0.8994], ["Pr", 0.6153, 0.9503, 0.51], ["Pr", 0.3143, 0.9257, 0.6565], ["Pr", 0.2108, 0.2164, 0.6434], ["O", 0.3532, 0.7887, 0.1204], ["Sr", 0.7787, 0.8435, 0.8904], ["O", 0.1871, 0.5768, 0.3793], ["O", 0.5328, 0.3246, 0.4517], ["Pr", 0.0291, 0.9376, 0.7405]]}, "run_times": ["r²SCAN and HSE06 on the channel's crystal in our DFT code (4 atoms): 11 s on 16 vCPUs (Intel Xeon).", "melt, quench and vibrations of the glass with PET-MAD, 6 runs (93 atoms): 1,177 to 1,280 s each on 4 vCPUs (Intel Xeon).", "r²SCAN relaxation of the glass in our DFT code, 6 runs (93 atoms): 318 to 1,012 s each on 16 vCPUs (AMD EPYC, Intel Xeon).", "levels of the glass in our DFT code, once with HSE06 and twice with dielectric-dependent PBE0, 6 runs (93 atoms): 207 to 689 s each on 16 vCPUs (AMD EPYC, Intel Xeon).", "melt and quench of the insulator on the channel with PET-MAD, 10 runs (275 atoms): 645 to 2,006 s each on 16 vCPUs (AMD EPYC, Intel Xeon).", "r²SCAN relaxation of the stack in our DFT code, 10 runs (365 atoms): 609 to 1,443 s each on 16 vCPUs (AMD EPYC, Intel Xeon)."]}